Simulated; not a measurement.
{"formula": "Nd4FeOS6", "space_group": "P6_3mc", "property": "Bader charges", "method": {"name": "r²SCAN, with Bader's analysis of the density", "program": "our DFT code", "known_error": "In our tests on ten compounds of lanthanides with 4f in the core, our DFT code's charge on the lanthanide was 0.03 to 0.08 e higher than VASP's, and no other element's differed by more."}, "notes": ["Sites are numbered by element in the order of the structure's list, and are given only where an element's atoms differ by 0.05 e or more.", "A Bader charge is not an oxidation state: in a salt it's usually smaller, and in an alloy it also counts how the atoms share the space.", "Our own script averages the atoms' charges, and gives any maximum of the density on a bond between two like atoms of a non-metal or metalloid to those atoms.", "The remaining notes are on the crystal's structure and ground state.", "Nd is calculated as trivalent, with its 4f electrons held in the core, so their moment and levels are left out. Its PAW file is pslibrary's, regenerated with an added f projector that was set by agreement with VASP.", "r²SCAN can choose the wrong magnetic order, or give one to a crystal that really has none."], "caution": "The crystal's structure or ground state is in some doubt; see the notes after the results.", "structure": {"cell": {"a": 9.341, "c": 6.719}, "sites": [["Nd", "2b", "1/3", "2/3", 0], ["Nd", "6c", 0.1976, 0.8024, 0.4689], ["Fe", "2a", 0, 0, 0.292], ["O", "2b", "1/3", "2/3", 0.3448], ["S", "6c", 0.1215, 0.8785, 0.0727], ["S", "6c", 0.4691, 0.5309, 0.7478]], "relaxed_in": "r²SCAN", "starting_structure": "a calculated one from the Materials Project"}, "values": {"mean_charges_e": {"Nd": 2.01, "Fe": 1.06, "O": -1.4, "S": -1.28}, "charges_of_unlike_sites_e": {"S1": -1.26, "S2": -1.3}, "mean_basin_volumes_Å3": {"Nd": 18.2, "Fe": 11.6, "O": 13.2, "S": 26.1}}, "ground_state": {"method": "r²SCAN", "program": "our DFT code", "energy_above_hull_meV_per_atom": 37, "magnetic_order_without_4f_moments": "ferromagnetic", "kind_of_order_is_decided_in_this_method": false}, "notes_on_the_results": {"notes": ["The remaining notes are on the crystal's structure and ground state.", "The magnetic order is undecided, since an order that lay near or below parallel spins in rougher runs has no final run on this structure.", "A distortion to a lower symmetry strains the crystal by up to 0.8% and shifts atoms by up to 0.09 Å, which is averaged out in the structure that is given.", "Without a U, the gap in r²SCAN of a compound with moments on an open d shell can be several times too narrow."]}, "run_times": {"this_property": ["Our DFT code, r²SCAN single point with Bader charges (48 atoms, 48 k-points, spin-polarised): 5.8 min on 16 vCPUs (AMD EPYC)."]}}